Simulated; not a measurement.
{"formula": "TiCo", "space_group": "Pm-3m", "property": "relaxed structure and ground state", "method": {"name": "r²SCAN+D4", "program": "dft", "in_general": "The crystal is relaxed with density functional theory in a plane-wave PAW code, using r²SCAN+D4, with spin. That is r²SCAN, a meta-GGA functional, with the D4 correction for dispersion forces. DFT starts from a learned potential's guess (PET-MAD or PET-OMat) where that lies near the starting structure, and from the starting structure too where the guess goes far. A few collinear magnetic orders are tried wherever a moment survives, and the relaxation keeps the starting symmetry unless such an order lowers it. All this is at 0 K, for perfectly ordered crystals, without zero-point energy, spin–orbit coupling or a Hubbard U. D4 adds an attraction between pairs of atoms, whose strength goes by their elements, their numbers of neighbours and their estimated charges, and a term for triples. For many elements the pairs' strength can change abruptly with the number of neighbours, which put steps of up to 40 meV per atom in the energies of their measured crystals as we scaled the cells. Such steps turned up with Be, Na, Mg, K, Ca, Cr, Mn, Fe, Co, Ni, Rb, Sr, Tc, Ru, Pd, In, Sn, Cs, Ba, Eu, Re, Os, Tl and Pb, though seldom with some of them. Smaller ones, of up to about 7 meV per atom, also turned up with some of the other elements, most often Mo and W.", "caveats": ["In our tests, without D4, r²SCAN made most magnetic metals' net moments too large, a few by over half. A weak moment can be several times too large, and even a large one may not be real.", "r²SCAN puts the magnetic metals Cr, Fe and Co too low in energy beside many of their compounds, so one that has been made can seem unstable, most of all where that element is among its competing phases. In our tests, the formation energies of CoSb, Co₂P, Zr₂Co, HfCo₂, FeGe, FeSi and Cr₃Si lay about 0.1 to 0.2 eV per atom above measured ones, but those of Pt's alloys with Cr or Fe (CrPt₃, FePt, FePt₃ and Fe₃Pt) lay about as far below."]}, "notes": ["r²SCAN puts the magnetic metals Cr, Fe and Co too low in energy beside many of their compounds, so one that has been made can seem unstable, most of all where that element is among its competing phases. In our tests, the formation energies of CoSb, Co₂P, Zr₂Co, HfCo₂, FeGe, FeSi and Cr₃Si lay about 0.1 to 0.2 eV per atom above measured ones, but those of Pt's alloys with Cr or Fe (CrPt₃, FePt, FePt₃ and Fe₃Pt) lay about as far below.", "In our tests, without D4, r²SCAN made most magnetic metals' net moments too large, a few by over half. A weak moment can be several times too large, and even a large one may not be real.", "The dispersion term of r²SCAN+D4 can change abruptly with an atom's number of neighbours. As we scaled measured crystals' cells, this put steps of up to 9 meV per atom in the energies of some with Co. We didn't check this crystal or its elements' references for such a step. One could make its cell and energy wrong."], "values": {"volume_Å3_per_atom": 13.25, "density_g_per_cm3": 6.69, "formation_energy_eV_per_atom": -0.404, "band_gap_eV": 0.0, "magnetic_order": "ferromagnetic", "net_spin_moment_μB_per_formula_unit": 0.89, "largest_atomic_spin_moment_μB": 1.39}, "structure": {"cell": {"a": 2.981}, "sites": [["Ti", "1a", 0, 0, 0], ["Co", "1b", 0.5, 0.5, 0.5]], "relaxed_in": "r²SCAN+D4", "starting_structure": "a calculated one from the Materials Project", "before_relaxation": {"space_group": "Pm-3m", "cell": {"a": 2.986}, "sites": [["Ti", "1a", 0, 0, 0], ["Co", "1b", 0.5, 0.5, 0.5]]}}, "notes_on_the_results": {"notes": ["Relaxed TiCo: space group Pm-3m, 2 atoms in the primitive cell, 13.25 Å³ per atom, 6.69 g/cm³", "Neighbours: Ti has 8 Co at 2.58 Å and 6 Ti at 2.98 Å. Co has 8 Ti at 2.58 Å and 6 Co at 2.98 Å.", "Formation energy: −0.404 eV per atom, from ω-Ti (space group P6/mmm; r²SCAN+D4 puts this form 18 meV per atom lower than hcp Ti) and ferromagnetic fcc Co (space group Fm-3m; r²SCAN+D4 puts this form 26 meV per atom lower than hcp Co).", "Magnetism: ferromagnetic, with a net moment of 0.89 μB per formula unit (μ₀M = 0.392 T). The moments within atomic spheres, whose radii are about 0.4 of each atom's shortest bond and so grow with it, are Ti −0.26, Co 1.39 μB. The opposed moments on Ti are too small to count in the order's name, and over 0.5 μB they would make it ferrimagnetic.", "This is the lowest state found from seven collinear starts. On the structure relaxed from parallel spins, rougher runs with fewer k-points give the states these energies in meV per Co, by the share of Co–Co pairs that are opposed: parallel, 0; 1/6 at 2.98 Å, +37; 1/3 at 2.98 Å, +87; 2/3 at 2.98 Å, +125; all at 2.98 Å, +161. With each relaxed and with the full k-points, the best other state of short period lies 83 meV per Co higher. An order that turns over less often, as with two layers up and two down, or unevenly, as with one spin in four, lies closer to parallel spins, at +30 meV per Co with the full k-points, but isn't counted as the best other state. The list leaves out further states, from +132 up.", "Band gap (r²SCAN+D4): none, so it is a metal. The density of states at the Fermi level, averaged over about 0.1 eV, is 0.58 per eV per atom. Its spin polarisation is 66%, in favour of the majority spin."]}, "run_times": {"this_calculation": ["r²SCAN+D4 single point, 8 runs: from 4 s (2 atoms, 500 k-points, spin-polarised) to 26 s (8 atoms, 512 k-points, spin-polarised, light settings) on 4 vCPUs (Intel Xeon), summing to 1.8 min.", "r²SCAN+D4 single point (8 atoms, 2,048 k-points, spin-polarised): 10 s on 16 vCPUs (AMD EPYC).", "r²SCAN+D4 relaxation, 4 runs (spin-polarised): from 9 s (2 atoms, 3,456 k-points, 5 steps) to 23 s (2 atoms, 8,788 k-points, 4 steps) on 4 vCPUs (Intel Xeon), summing to 64 s.", "r²SCAN+D4 relaxation, 2 runs (spin-polarised): 16 s (8 atoms, 392 k-points, 6 steps) and 18 s (4 atoms, 3,872 k-points, 5 steps) on 16 vCPUs (Intel Xeon).", "r²SCAN+D4 single point with band energies (2 atoms, 8,192 k-points, bands at 288 k-points, spin-polarised): 15 s on 4 vCPUs (Intel Xeon).", "Together these used 24 vCPU-minutes."]}}